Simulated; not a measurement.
{"formula": "InSbS", "space_group": "C2/m", "property": "Raman spectrum", "method": {"name": "harmonic modes at Γ, from force constants by displacements in r²SCAN+rVV10, and Born charges and Raman tensors by perturbation theory in r²SCAN, with Placzek's formula for a powder's areas at 532 nm and 300 K, off resonance", "program": "The DFT code, with our own scripts for the modes, their symmetries and their areas", "known_error": "In our tests on 40 insulators, half of 110 measured Raman lines were met within 1.4%, and nine in ten within 7%; the line of largest area was the one that is measured strongest in 8 of 10 crystals (whose spectra we took from memory), and no efficiency was set against a measured one."}, "notes": ["Strongest means of largest area. Widths aren't calculated, and a narrow line may stand taller.", "Only a few kinds of bond are examined in naming a mode's motion, so it may also stretch others.", "The values leave out spin–orbit coupling.", "The remaining notes are on the crystal's structure and ground state.", "Without spin–orbit coupling, a narrow gap in r²SCAN+rVV10 of a compound of Sb, Te, Hg or Tl can be too wide as well as too narrow."], "caution": "Some of these results are doubtful; see the notes after them.", "values": {"lines_allowed_by_symmetry": 9, "strongest_line_cm-1": 188, "strongest_line_percent_of_area": 33, "strongest_line_efficiency_1e-9_per_cm_per_sr": 5800, "total_efficiency_1e-9_per_cm_per_sr": 18000, "lines": [{"frequency_cm-1": 75, "symmetry": "Ag", "area_percent_of_strongest": 39, "kinetic_energy_and_motion": "In 85%"}, {"frequency_cm-1": 81, "symmetry": "Bg", "area_percent_of_strongest": 3, "kinetic_energy_and_motion": "In 89%"}, {"frequency_cm-1": 97, "symmetry": "Ag", "area_percent_of_strongest": 24, "kinetic_energy_and_motion": "Sb 54%, In 42%"}, {"frequency_cm-1": 155, "symmetry": "Bg", "area_percent_of_strongest": 16, "kinetic_energy_and_motion": "Sb 100%"}, {"frequency_cm-1": 174, "symmetry": "Ag", "area_percent_of_strongest": 41, "kinetic_energy_and_motion": "Sb 67%, In 25%"}, {"frequency_cm-1": 188, "symmetry": "Ag", "area_percent_of_strongest": 100, "kinetic_energy_and_motion": "Sb 69%, S 18%"}, {"frequency_cm-1": 240, "symmetry": "Ag", "area_percent_of_strongest": 10, "kinetic_energy_and_motion": "S 73%, In 19%; stretches In–S"}, {"frequency_cm-1": 257, "symmetry": "Bg", "area_percent_of_strongest": 16, "kinetic_energy_and_motion": "S 89%; stretches In–S"}, {"frequency_cm-1": 280, "symmetry": "Ag", "area_percent_of_strongest": 53, "kinetic_energy_and_motion": "S 83%, In 16%; stretches In–S"}], "optical_modes_by_where_symmetry_allows_them": {"Raman": "6Ag + 3Bg", "infrared": "2Au + 4Bu"}, "mean_electronic_permittivity": 8.23}, "structure": {"cell": {"a": 12.235, "b": 3.984, "c": 7.87, "beta": 112.81}, "sites": [["In", "4i", 0.176, 0, 0.1063], ["Sb", "4i", 0.1584, 0, 0.448], ["S", "4i", 0.3891, 0, 0.1122]], "relaxed_in": "r²SCAN+rVV10", "starting_structure": "a calculated one from the Alexandria database"}, "ground_state": {"method": "r²SCAN+rVV10", "program": "dft", "energy_above_hull_meV_per_atom": 57, "magnetic_order": "none"}, "notes_on_the_results": {"notes": ["In the vibration at 188 cm⁻¹, with the largest move of an atom taken as 0.1 Å, the first-order changes of length include −0.05 to +0.06 Å for In–S (2.55 to 2.59 Å long), −0.09 Å for In–Sb (2.78 Å long) and −0.13 Å for Sb–Sb (2.87 Å long).", "With a least direct gap of only 1.55 eV in r²SCAN+rVV10, the Raman strengths are rough, and in our test a gap of 1.2 eV gave ZnO the wrong strongest line. They grow fast as a gap narrows, so any error in the gap shows in them, and a laser of 2.33 eV that is near the real gap, or above it, gives other strengths, by resonance.", "A separate calculation of its harmonic spectrum, by frozen waves, found no imaginary mode at its own wavevectors.", "The remaining notes are on the crystal's structure and ground state.", "The crystal lies 57 meV per atom above another structure of this formula, one from our own calculations in space group Pnma."]}, "run_times": {"this_property": ["r²SCAN+rVV10 finite-difference Γ-point phonons with their ground state (6 atoms, 108 k-points): 28 s on 16 vCPUs (AMD EPYC).", "r²SCAN DFPT permittivity and Born charges with their ground state (6 atoms, 108 k-points, further k-points of its own for the field's response): 33 s on 16 vCPUs (AMD EPYC).", "r²SCAN DFPT Raman tensors and χ⁽²⁾ with their ground state (6 atoms, 108 k-points, 1,183-point k-mesh for the density and further k-points of its own for the field's response): 3.8 min on 16 vCPUs (AMD EPYC).", "Together these used 77 vCPU-minutes."]}}